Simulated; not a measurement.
{"formula": "Ca3Au4Ga4", "space_group": "Immm", "property": "Mössbauer parameters", "of": {"nucleus": "197Au"}, "method": {"name": "r²SCAN", "program": "dft", "known_error": "Those of linear gold(I) were 11 to 38% too small, and those of square-planar gold(III) up to 1.9 mm/s off, most of all where the measured one is near zero."}, "notes": ["Spin–orbit coupling is left out, which can move the gradients at and beside Au. In our tests it moved some heavy elements' by next to nothing, and Bi's in Bi₂Se₃ by over half.", "Where the asymmetry is near 1, the signs and Vzz's axis say little.", "The line was fitted to shifts from −1.47 to +2.45 mm/s, so one outside that range may be further off."], "values": {"sites": {"Au1": {"isomer_shift_mm_per_s": null, "quadrupole_splitting_mm_per_s": -3.63, "Vzz_1e21_V_per_m2": -33.3, "asymmetry": 0.41, "Vzz_axis": "along c"}, "Au2": {"isomer_shift_mm_per_s": null, "quadrupole_splitting_mm_per_s": 1.87, "Vzz_1e21_V_per_m2": 15.4, "asymmetry": 0.95, "Vzz_axis": "along c"}}}, "structure": {"cell": {"a": 4.332, "b": 7.16, "c": 14.622}, "sites": [["Ca", "2a", 0, 0, 0], ["Ca", "4j", 0.5, 0, 0.3719], ["Au", "4h", 0, 0.2006, 0.5], ["Au", "4i", 0, 0, 0.2153], ["Ga", "8l", 0, 0.3053, 0.3293]], "relaxed_in": "r²SCAN", "starting_structure": "a calculated one from the Alexandria database"}, "ground_state": {"method": "r²SCAN", "program": "dft", "energy_above_hull_meV_per_atom": 1, "magnetic_order": "none"}, "notes_on_the_results": {"notes": ["The parameters are for atoms at rest. Velocities are for the γ ray of 77.3 keV. The splitting has the sign of eQVzz, for the ground level's tabulated quadrupole moment Q of +547 mb (Stone, IAEA, INDC(NDS)-0833, 2021). A site's number counts its element's sites in the structure's order.", "At Au1 the isomer shift comes out as +5.64 mm/s.", "At Au2 the isomer shift comes out as +4.17 mm/s.", "By Löwdin's projections in the DFT code, Au1's d orbitals hold 9.65 electrons, and dxy + dx²−y² − (dxz + dyz)/2 − dz² is +0.07, with z along the axis of Vzz; Au2's d orbitals hold 9.55 electrons, and dxy + dx²−y² − (dxz + dyz)/2 − dz² is −0.06, with z along the axis of Vzz. These counts move charge from anions to cations, so they compare only between sites with like neighbours, and to about 0.03 electron. A positive imbalance makes Vzz more positive, but uneven p orbitals, which aren't counted, often outweigh it.", "The isomer shift is against a source in Pt, from the density at the nucleus by a straight line that is fitted to the measured shifts of 12 sites. It misses those by nearly a fifth of their range, so the shift isn't given as a value."]}, "run_times": {"this_property": ["r²SCAN single point with electric field gradients (11 atoms, 960 k-points): 2.8 min on 4 vCPUs (Intel Xeon).", "r²SCAN single point with electric field gradients on a coarser k-mesh as a check (11 atoms, 432 k-points): 55 s on 4 vCPUs (Intel Xeon).", "r²SCAN single point (11 atoms, 432 k-points): 20 s on 16 vCPUs (Intel Xeon).", "Together these used 20 vCPU-minutes."]}}